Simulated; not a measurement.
{"formula": "Rb2PaSnSe4", "space_group": "P2/m", "property": "relaxed structure and formation energy", "method": {"name": "r²SCAN+rVV10", "program": "dft", "known_error": "On compounds of Pa to Cm in our tests, with or without rVV10, it missed over 50 measured formation enthalpies by 0.07 to 0.08 eV per atom and 147 volumes by 2.2% on average. Its competing phases and elements may have used any of our builds. Put on one zero, their energies agreed within 0.13 meV per atom in nine of ten, but about one magnetic run in fifty ended in another state."}, "notes": ["A learned potential took the relaxation's first steps, and DFT finished it. No distortion of lower symmetry was looked for, except any that an order of spins or orbitals brings, so the crystal may be unstable against one.", "The values with spin–orbit coupling rest on a further run, with no atom moved and the spins started along c. All the others leave it out. With Pa to Cm we haven't tested the coupling's effect on the formation energy against measurement, and it can differ much between functionals and between programs.", "The hull is built from a list of measured and predicted phases of these elements, in the same method. Most of those were relaxed by a learned potential and then loosely by DFT, which in a few left the potential's cell as it was.", "In our tests the cohesive energies of Th to Cm missed by up to 1 eV per atom.", "A label such as Rb1 counts that element's sites, in the structure's order.", "Our list of phases has no other structure of this formula, so none was compared.", "Few compounds of Pa have been made, so a missing competing phase is likelier than usual.", "A partly filled 5f shell has several states in r²SCAN, and a calculation can end in one that is up to 0.1 eV per atom above the lowest, with another gap and another ranking of the magnetic orders.", "The moments on protactinium are the spins alone, without the orbital moment, which opposes the spin and is usually as large or larger. The real moments on protactinium, and their order, may be quite different, or they may vanish.", "Protactinium has no stable isotope, so this crystal is radioactive.", "Its gap is called direct or indirect in the zone of the magnetic cell, which is twice as large as the crystal's primitive cell and folds its bands. r²SCAN puts the filled 5f levels of protactinium too high and the empty ones too low, so the real gap may be much wider than r²SCAN's.", "With spin–orbit coupling a gap in r²SCAN+rVV10 is usually too narrow, so it needn't be nearer the real one than the gap without.", "r²SCAN+rVV10 can choose the wrong magnetic order, or give one to a crystal that really has none."], "structure": {"cell": {"a": 7.587, "b": 4.326, "c": 8.153, "beta": 107.3}, "sites": [["Rb", "1a", 0, 0, 0], ["Rb", "1e", 0.5, 0.5, 0], ["Pa", "1f", 0, 0.5, 0.5], ["Sn", "1g", 0.5, 0, 0.5], ["Se", "2m", 0.222, 0, 0.6985], ["Se", "2n", 0.2495, 0.5, 0.3005]], "relaxed_in": "r²SCAN+rVV10", "before_relaxation": {"source": "a calculated one from the Alexandria database", "space_group": "P2/m", "cell": {"a": 7.678, "b": 4.348, "c": 8.264, "beta": 107.14}, "sites": [["Rb", "1a", 0, 0, 0], ["Rb", "1e", 0.5, 0.5, 0], ["Pa", "1f", 0, 0.5, 0.5], ["Sn", "1g", 0.5, 0, 0.5], ["Se", "2m", 0.2192, 0, 0.6952], ["Se", "2n", 0.2477, 0.5, 0.3029]]}}, "values": {"formation_energy_eV_per_atom": -1.339, "energy_above_hull_meV_per_atom": 16, "cohesive_energy_eV_per_atom": 4.19, "band_gap_eV": 0.84, "gap_is_direct": true, "least_direct_gap_eV": 0.84, "density_g_per_cm3": 5.44, "volume_Å3_per_atom": 31.94, "magnetic_order": "antiferromagnetic", "kind_of_order_is_decided_in_this_method": true, "net_moment_μB_per_formula_unit": 0.0, "formation_energy_with_spin_orbit_eV_per_atom": -1.333, "band_gap_with_spin_orbit_eV": 0.67, "dimensions_of_bonding": 3, "is_polar": false, "nearest_neighbours_Å": {"Pa–Se": 2.84, "Sn–Se": 3.02, "Rb–Se": 3.37}, "neighbours": {"Rb1": "6 Se (2 at 3.37 and 4 at 3.39 Å) [RbSe₆ octahedron, angles 76 to 104°]", "Rb2": "6 Se (4 at 3.48 and 2 at 3.52 Å) [RbSe₆ octahedron, angles 77 to 103°]", "Pa": "6 Se (2 at 2.84 and 4 at 2.92 Å) [PaSe₆ octahedron, angles 84 to 96°]", "Sn": "6 Se at 3.02 Å [SnSe₆ octahedron, angles 82 to 98°]", "Se1": "2 Pa at 2.92 Å, 1 Sn at 3.02 Å and 3 Rb (1 at 3.37 and 2 at 3.48 Å)", "Se2": "1 Pa at 2.84 Å, 2 Sn at 3.02 Å and 3 Rb (2 at 3.39 and 1 at 3.52 Å)"}, "lowest_mixture_of_other_formulas": [{"formula": "Rb3PaSe4", "space_group": "P2/c", "share_of_atoms": 0.6, "formation_energy_eV_per_atom": -1.59, "structure_is_by_analogy": true}, {"formula": "RbPa2Se5", "space_group": "I4/mcm", "share_of_atoms": 0.2, "formation_energy_eV_per_atom": -1.648, "structure_is_by_analogy": true}, {"formula": "SnSe", "space_group": "Pnma", "share_of_atoms": 0.15, "formation_energy_eV_per_atom": -0.478, "structure_is_from": "the Materials Project"}, {"formula": "Sn", "share_of_atoms": 0.05}], "energy_above_that_mixture_meV_per_atom": 16}, "notes_on_the_results": {"notes": ["Through its 6 Se, Pa shares edges with 2 Pa and 4 Sn. Through its 6 Se, Sn shares edges with 4 Pa and 2 Sn. That count leaves out Rb.", "The formation energy is relative to bcc Rb, tetragonal Pa, grey Sn and trigonal Se.", "The search for the ground state has two passes, and its times and messages cover both. That descent is used where it ends clearly lower. The competing phases had no such descent, so a magnetic one may have a lower state too, which would raise the crystal against it.", "The filling of the orbitals can lower the symmetry, and so split sites and k-points that would be equivalent. The space group, polarity and names of k-points here are those of the structure with any slight distortion averaged out."]}, "run_times": {"relaxation_and_ground_state": ["The learned potential PET-MAD, first guess at the structure, which DFT may not use (8 atoms): 22 s on 4 vCPUs (Intel Xeon).", "r²SCAN+rVV10 single point, 20 runs (spin-polarised): from 22 s (8 atoms, 48 k-points, light settings) to 9.2 min (8 atoms, 144 k-points) on 4 vCPUs (Intel Xeon), summing to 31 min.", "r²SCAN+rVV10 single point, 17 runs (spin-polarised): from 27 s (16 atoms, 24 k-points, light settings) to 7.8 min (16 atoms, 84 k-points) on 16 vCPUs (Intel Xeon), summing to 43 min.", "r²SCAN+rVV10 relaxation, 3 runs (spin-polarised): from 3.0 min (8 atoms, 160 k-points, 5 steps) to 7.6 min (16 atoms, 45 k-points, 4 steps) on 16 vCPUs (Intel Xeon), summing to 15 min.", "r²SCAN+rVV10 relaxation, 2 runs (spin-polarised): 8.9 min (16 atoms, 48 k-points, 5 steps) and 11 min (8 atoms, 72 k-points, 6 steps) on 4 vCPUs (Intel Xeon).", "r²SCAN+rVV10 single point (8 atoms, 50 k-points, light settings): 10 s on 4 vCPUs (Intel Xeon).", "r²SCAN+rVV10 search for the lowest filling of the orbitals, 18 runs (spin-polarised): from 34 s (8 atoms, 36 k-points) to 4.0 min (16 atoms, 84 k-points) on 4 vCPUs (Intel Xeon), summing to 32 min.", "r²SCAN+rVV10 relaxation, 2 runs (spin-polarised): 97 s (8 atoms, 72 k-points, 5 steps) and 2.5 min (16 atoms, 48 k-points, 2 steps) on 4 vCPUs (Intel Xeon).", "r²SCAN+rVV10 single point (8 atoms, 50 k-points, light settings): 10 s on 4 vCPUs (Intel Xeon).", "r²SCAN+rVV10 single point with band energies, 2 runs (16 atoms, 84 k-points, spin-polarised): 3.8 min (bands at 108 k-points) and 4.2 min (bands at 66 k-points) on 16 vCPUs (Intel Xeon).", "r²SCAN+rVV10 single point with band energies (16 atoms, 24 k-points, bands at 12 k-points, spin-polarised): 8.2 min on 4 vCPUs (Intel Xeon).", "r²SCAN+rVV10 search for the lowest filling of the orbitals with band energies, 2 runs (16 atoms, 84 k-points, spin-polarised): 66 s (bands at 66 k-points) and 79 s (bands at 108 k-points) on 16 vCPUs (Intel Xeon).", "r²SCAN+rVV10 search for the lowest filling of the orbitals with band energies (16 atoms, 24 k-points, bands at 12 k-points, spin-polarised): 90 s on 4 vCPUs (Intel Xeon).", "r²SCAN+rVV10+SOC single point with band energies (16 atoms, 24 k-points, bands at 12 k-points): 3.1 min on 4 vCPUs (Intel Xeon).", "r²SCAN+rVV10+SOC single point with band energies (16 atoms, 24 k-points, with a search for the band edges over many further k-points): 72 s on 16 vCPUs (Intel Xeon).", "Together these used 25 vCPU-hours."]}}